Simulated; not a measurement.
{"formula": "C14H16CoN6O4S2", "space_group": "P-1", "property": "orbital make-up of the electronic states", "method": {"name": "r²SCAN+rVV10, with Löwdin's projections of the states", "program": "our DFT code", "known_error": "In our tests on 61 crystals, our DFT code and VASP agreed within 0.05 eV on a centre and 1 point on a share nine times in ten, but another choice of orbitals often changes a share by 10 to 60% of itself, and typically moves a centre by 0.1 eV, or by 0.3 for an early metal's d and 0.7 for a metal's p."}, "notes": ["Our DFT code projects the states on free atoms' orbitals, made orthogonal by Löwdin's method, and our own script averages over energy, so counts and shares are approximate.", "A shell's centre is the mean energy of the middle 80% of its filled states, over all its element's atoms, and its marks are the means around their 10% and 90% points. Its count includes its share of the bonds, so a formally empty shell has one too.", "What a shell has below the lowest energy that is counted, as in the 2s bands of N, O and F, is left out, so its count can be short.", "Energies are from the valence-band top, and states are counted down to −12 eV. A shell may have gaps between its marks, so its centre is a mean and needn't be a level. Weight in a distant band can pull a mark far out, and the centre too.", "The shares of the highest filled and the lowest empty state are means over any states that are degenerate with them. Those within 0.3 eV can differ, since a flatter band nearby can outweigh that state.", "The rest of the states lies in shells that aren't named, such as most elements' outer s, or in no orbital, as between the atoms. Most metals' empty p shells aren't projected on, so their neighbours' counts and shares take in part of that weight.", "The remaining notes are on the crystal's structure and ground state.", "Without a U, the gap in r²SCAN+rVV10 of a compound with moments on an open d shell can be several times too narrow.", "r²SCAN+rVV10 can choose the wrong magnetic order, or give one to a crystal that really has none."], "caution": "The crystal's structure or ground state is in some doubt; see the notes after the results.", "values": {"filled_shells": {"Co 3d": {"electrons_per_atom": 7.2, "centre_eV": -1.86, "lower_mark_eV": -5.3, "upper_mark_eV": -0.1}, "C 2p": {"electrons_per_atom": 2.4, "centre_eV": -5.72, "lower_mark_eV": -9.2, "upper_mark_eV": -2.7}, "O 2p": {"electrons_per_atom": 4.9, "centre_eV": -4.91, "lower_mark_eV": -8.9, "upper_mark_eV": -2.1}, "N 2p": {"electrons_per_atom": 3.7, "centre_eV": -5.23, "lower_mark_eV": -9.5, "upper_mark_eV": -1.7}, "H 1s": {"electrons_per_atom": 0.5, "centre_eV": -7.45, "lower_mark_eV": -9.9, "upper_mark_eV": -4.4}, "S 3p": {"electrons_per_atom": 4.3, "centre_eV": -2.68, "lower_mark_eV": -6.6, "upper_mark_eV": -1.1}}, "shares_within_0.3_eV_of_the_valence_band_top_percent": {"Co 3d": 84, "S 3p": 7, "C 2p": 4, "N 2p": 3, "O 2p": 1, "the rest": 1}, "shares_within_0.3_eV_of_the_conduction_band_bottom_percent": {"Co 3d": 80, "C 2p": 12, "O 2p": 2, "N 2p": 2, "S 3p": 1, "the rest": 1}, "shares_of_the_highest_filled_state_percent": {"Co 3d": 80, "S 3p": 9, "C 2p": 5, "N 2p": 4, "O 2p": 1, "the rest": 1}, "shares_of_the_lowest_empty_state_percent": {"Co 3d": 78, "C 2p": 14, "N 2p": 3, "O 2p": 3, "S 3p": 1, "the rest": 1}, "other_spins_edge_below_the_valence_band_top_eV": 0.42, "other_spins_edge_above_the_conduction_band_bottom_eV": 0.51, "top_and_bottom_have_opposite_spins": false}, "structure": {"cell": {"a": 7.406, "b": 7.944, "c": 8.898, "alpha": 73.88, "beta": 70.25, "gamma": 65.64}, "sites": [["Co", "1a", 0, 0, 0], ["C", "2i", 0.0041, 0.2527, 0.3778], ["C", "2i", 0.0455, 0.1793, 0.2399], ["C", "2i", 0.1537, 0.3167, 0.4021], ["C", "2i", 0.1759, 0.7443, 0.5027], ["C", "2i", 0.2569, 0.8769, 0.6706], ["C", "2i", 0.31, 0.8076, 0.5284], ["C", "2i", 0.4337, 0.7656, 0.0701], ["O", "2i", 0.0521, 0.2401, 0.8587], ["O", "2i", 0.17, 0.3048, 0.5391], ["N", "2i", 0.081, 0.886, 0.7837], ["N", "2i", 0.2728, 0.3818, 0.2689], ["N", "2i", 0.2961, 0.8832, 0.0225], ["H", "2i", 0.0735, 0.2577, 0.7409], ["H", "2i", 0.1628, 0.2679, 0.8709], ["H", "2i", 0.188, 0.1657, 0.1469], ["H", "2i", 0.2096, 0.6923, 0.3923], ["H", "2i", 0.2473, 0.4122, 0.1578], ["H", "2i", 0.3566, 0.9277, 0.6966], ["H", "2i", 0.3805, 0.4232, 0.2782], ["H", "2i", 0.4549, 0.8015, 0.4408], ["S", "2i", 0.3769, 0.4019, 0.8642]], "relaxed_in": "r²SCAN+rVV10", "starting_structure": "a measured one from the Crystallography Open Database"}, "ground_state": {"method": "r²SCAN+rVV10", "program": "our DFT code", "energy_above_hull_meV_per_atom": 189, "magnetic_order": "ferromagnetic", "kind_of_order_is_decided_in_this_method": false}, "notes_on_the_results": {"notes": ["The remaining notes are on the crystal's structure and ground state.", "The magnetic order is undecided, since the lowest states are too close to rank with confidence. The spins lie 7.4 Å or more apart and hardly couple, so they would be paramagnetic at all but the lowest temperatures."]}, "run_times": {"this_property": ["Our DFT code, r²SCAN+rVV10 single point with density of states (43 atoms, 48 k-points, 504-point k-mesh for the density of states, spin-polarised): 4.4 min on 16 vCPUs (Intel Xeon)."]}}